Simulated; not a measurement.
{"material": "amorphous Ti₆₅Pb₁₉Nb₁₆ oxide", "family": "optical oxide films and glasses", "design": {"base": "Ti", "second": "Pb", "second_percent": 19, "third": "Nb", "third_percent": 16, "fourth": null, "fourth_percent": 0}, "nominal_atomic_percent": {"Nb": 5.54, "O": 65.4, "Pb": 6.57, "Ti": 22.49}, "method": "One cell of this glass, which learned potentials quenched from the melt and DFT then relaxed. One cell's values scatter about the glass's. Springs kept the hot anions from pairing. So fast a quench leaves more disorder than a real glass has, and the composition may really crystallise or unmix. VASP then calculated the cells in r²SCAN+rVV10 at one k-point, without spin. A cell counts as relaxed if no force is over 0.15 eV/Å. A learned potential proposes how the ions follow a strain or a field, and directions in which it slides are pinned. That can leave one cell's modulus a fifth too high. The moduli are Voigt's averages, an upper bound. Neighbours are counted within 1.32 times the cation's usual distance to its three nearest anions, and their means are over the cations. The mean bond length averages each kind of bond's median. The formation energy is from the elements' crystals and molecules, whose runs had their own cutoff and k-meshes, with no correction. The electrons' responses are plain r²SCAN's. The spectrum is of independent electrons on a finer mesh, with the empty bands raised by HSE06's shift. Tauc's line is fitted where α is 30,000 to 200,000 per cm, and no gap is given where it ends well below the cells' lowest transitions. The index is at 633 nm, from ε∞ in a finite field, with that spectrum's dispersion.", "check_against_measurements": {"summary": "Against measurements on dense films and bulk glasses of oxides and oxynitrides, this method's mean error, and its root-mean-square error in a change, were: density 1% low and 5% (45 cases); Young's modulus 18% low and 21% (29 cases); index 1% high and 3% (34 cases); dielectric constant κ 3% low and 37% (76 cases); Tauc gap 13% low and 23% (31 cases, and 1 with no value). Over amorphous materials of all sorts, they were 1% high and 2% for 50 bond lengths, and 1% high and 13% for 53 coordination numbers. No formation energy or thermal conductivity was compared.", "properties": {"density": {"bar": "met", "least_change_taken_as_resolved": "12%"}, "Young's modulus": {"bar": "missed, with an error in a change of 21% (23% among films), against a bar of 11% and 64% for predicting no change", "least_change_taken_as_resolved": "26%"}, "refractive index": {"bar": "missed, with an error in a change of 4.1% among films, against a bar of 3.5% and 19% for predicting no change", "least_change_taken_as_resolved": "7%"}, "dielectric constant κ": {"bar": "missed, with an error in a change of 37% (45% among films), against a bar of 15% and 90% for predicting no change", "least_change_taken_as_resolved": "57%"}, "Tauc gap": {"bar": "missed, with an error in a change of 23%, against a bar of 9% and 39% for predicting no change", "least_change_taken_as_resolved": "26%"}, "mean bond length": {"bar": "missed, with an error in a change of 2.7% among films, against a bar of 2% and 22% for predicting no change", "least_change_taken_as_resolved": "4%"}, "mean coordination number": {"bar": "missed, with an error in a change of 13% (15% among films), against a bar of 10% and 69% for predicting no change", "least_change_taken_as_resolved": "17%"}}}, "atoms_in_the_cell": {"Nb": 6, "O": 65, "Pb": 6, "Ti": 22}, "density_g_per_cm3": 5.186, "youngs_modulus_gpa": 95.267, "mean_coordination": 5.735, "mean_bond_length_angstrom": 2.071, "formation_energy_ev_per_atom": -2.988, "static_dielectric_constant": 34.069, "refractive_index": 2.417, "tauc_gap_ev": 3.672, "bulk_modulus_gpa": 79.369, "shear_modulus_gpa": 36.643, "electronic_dielectric_constant": 5.477, "hse06_gap_between_levels_at_gamma_ev": 3.694, "failures": [], "structure_from_the_learned_potential": {"cubic_cell_side_angstrom": 10.75, "positions_angstrom": {"Nb": [[0.914, 8.037, 7.888], [6.505, 7.871, 3.52], [4.582, 6.416, 10.448], [6.815, 1.809, 2.323], [2.386, 3.575, 1.629], [8.375, 3.579, 7.232]], "O": [[6.815, 4.543, 6.548], [4.283, 7.32, 3.781], [2.919, 3.916, 3.38], [6.699, 10.559, 9.49], [5.419, 8.114, 9.878], [7.537, 4.019, 9.07], [8.656, 2.532, 5.633], [10.596, 7.159, 1.334], [3.65, 4.166, 7.124], [4.716, 4.57, 4.953], [2.907, 5.832, 9.742], [7.549, 1.846, 7.618], [5.938, 9.43, 4.357], [3.355, 9.818, 2.838], [1.226, 0.312, 4.736], [7.984, 8.218, 2.505], [9.311, 10.683, 5.353], [9.976, 3.321, 8.318], [9.881, 1.795, 10.572], [6.876, 2.276, 0.494], [10.573, 5.948, 4.035], [7.973, 8.717, 10.555], [4.858, 6.991, 6.246], [5.474, 8.383, 1.739], [1.403, 1.336, 9.807], [0.996, 2.371, 1.899], [3.354, 0.289, 8.1], [1.542, 8.277, 4.537], [3.243, 7.766, 0.427], [2.044, 7.024, 2.347], [1.211, 3.791, 5.683], [5.285, 5.684, 8.706], [7.293, 10.649, 1.655], [7.599, 6.811, 7.872], [5.828, 0.474, 6.354], [7.672, 7.339, 5.081], [8.348, 2.768, 2.709], [6.341, 5.969, 3.132], [0.985, 9.772, 6.84], [0.664, 7.171, 9.771], [9.899, 0.603, 2.413], [1.123, 1.617, 7.223], [8.85, 6.162, 10.191], [2.378, 5.938, 5.312], [9.638, 8.418, 8.65], [2.634, 7.876, 7.215], [1.637, 9.319, 9.269], [4.923, 1.03, 2.912], [3.427, 1.816, 5.419], [9.564, 0.31, 8.424], [1.274, 4.779, 0.648], [3.963, 5.285, 1.37], [7.735, 9.486, 7.126], [5.736, 3.436, 2.684], [10.104, 9.78, 0.531], [6.316, 5.795, 0.235], [3.516, 2.321, 0.882], [0.835, 6.039, 7.518], [3.655, 9.899, 5.608], [6.952, 1.104, 4.292], [9.447, 4.968, 6.265], [10.173, 8.977, 3.4], [1.97, 0.011, 0.979], [10.295, 7.849, 6.25], [4.42, 10.547, 0.122]], "Pb": [[8.839, 3.656, 0.5], [8.213, 4.936, 4.22], [5.844, 1.971, 9.195], [5.033, 9.252, 7.501], [1.845, 4.245, 8.576], [10.513, 2.064, 4.171]], "Ti": [[0.235, 0.8, 0.883], [5.139, 5.32, 6.767], [2.606, 10.661, 9.757], [0.13, 9.678, 5.13], [0.428, 7.425, 3.183], [8.363, 9.84, 8.853], [7.19, 5.764, 9.358], [3.624, 8.183, 2.288], [3.116, 7.525, 5.368], [8.985, 9.797, 1.984], [7.732, 0.828, 5.903], [10.706, 1.673, 8.671], [1.669, 6.599, 0.472], [4.853, 4.878, 3.061], [9.692, 7.672, 10.499], [3.68, 0.485, 1.622], [2.305, 0.474, 6.411], [8.453, 7.797, 6.667], [0.479, 5.454, 5.782], [6.256, 9.369, 0.188], [4.97, 0.231, 4.762], [3.102, 3.637, 5.388]]}}, "structure_relaxed_by_dft": {"cubic_cell_side_angstrom": 10.763, "positions_angstrom": {"Nb": [[0.914, 8.008, 7.901], [6.523, 7.913, 3.545], [4.626, 6.446, 10.425], [6.829, 1.836, 2.356], [2.437, 3.608, 1.605], [8.386, 3.513, 7.217]], "O": [[6.878, 4.534, 6.47], [4.273, 7.306, 3.752], [2.932, 3.885, 3.381], [6.704, 10.627, 9.57], [5.473, 8.139, 9.892], [7.544, 4.039, 9.047], [8.825, 2.314, 5.741], [10.629, 7.214, 1.323], [3.704, 4.188, 7.118], [4.734, 4.611, 4.939], [2.949, 5.845, 9.74], [7.423, 1.871, 7.594], [5.881, 9.456, 4.343], [3.379, 9.851, 2.867], [1.071, 0.374, 4.82], [7.998, 8.293, 2.536], [9.149, 10.356, 5.436], [9.942, 3.311, 8.377], [9.882, 1.783, 10.581], [6.878, 2.304, 0.523], [10.588, 5.959, 4.016], [7.981, 8.75, 10.585], [4.894, 7.022, 6.209], [5.489, 8.405, 1.742], [1.352, 1.238, 9.838], [1.033, 2.394, 1.854], [3.314, 0.297, 8.138], [1.525, 8.281, 4.554], [3.281, 7.777, 0.423], [2.062, 7.047, 2.335], [1.27, 3.785, 5.697], [5.346, 5.771, 8.651], [7.312, 10.693, 1.68], [7.783, 6.739, 7.803], [5.793, 0.428, 6.349], [7.675, 7.388, 5.092], [8.357, 2.819, 2.74], [6.353, 6.022, 3.1], [0.986, 9.766, 6.869], [0.656, 7.125, 9.761], [9.923, 0.647, 2.444], [1.132, 1.65, 7.282], [8.835, 6.208, 10.23], [2.386, 5.937, 5.292], [9.684, 8.513, 8.695], [2.636, 7.844, 7.205], [1.691, 9.252, 9.283], [4.925, 1.062, 2.924], [3.415, 1.809, 5.435], [9.49, 0.372, 8.325], [1.285, 4.804, 0.644], [3.942, 5.278, 1.363], [7.598, 9.456, 7.294], [5.758, 3.482, 2.716], [10.113, 9.824, 0.545], [6.305, 5.75, 0.192], [3.531, 2.329, 0.84], [0.831, 6.019, 7.507], [3.593, 9.928, 5.621], [6.989, 1.12, 4.314], [9.54, 4.792, 6.172], [10.232, 9.009, 3.385], [1.984, 10.76, 1.0], [10.313, 7.812, 6.277], [4.433, 10.548, 0.155]], "Pb": [[8.861, 3.676, 0.469], [8.196, 4.93, 4.193], [5.797, 1.994, 9.252], [4.988, 9.244, 7.549], [1.873, 4.235, 8.569], [10.588, 2.217, 4.136]], "Ti": [[0.253, 0.826, 0.892], [5.187, 5.337, 6.721], [2.607, 10.626, 9.791], [0.079, 9.646, 5.157], [0.44, 7.437, 3.162], [8.358, 9.896, 8.917], [7.222, 5.779, 9.314], [3.639, 8.215, 2.285], [3.112, 7.528, 5.363], [9.028, 9.858, 2.024], [7.706, 0.736, 5.929], [10.686, 1.659, 8.687], [1.706, 6.607, 0.455], [4.861, 4.931, 3.054], [9.713, 7.707, 10.508], [3.679, 0.507, 1.634], [2.256, 0.47, 6.446], [8.468, 7.897, 6.655], [0.476, 5.453, 5.761], [6.286, 9.413, 0.236], [4.905, 0.243, 4.775], [3.127, 3.638, 5.383]]}}, "run_times": ["melt and quench on the learned potential PET-MAD-S 1.6 (with VASP's single points, to correct its pressure), 6 runs (97 to 104 atoms): 4,307 to 8,234 s each on 4 vCPUs (AMD EPYC, Intel Xeon).", "r²SCAN+rVV10 relaxation in VASP, 6 runs (97 to 104 atoms): 902 to 2,795 s each on 16 vCPUs (AMD EPYC, Intel Xeon).", "r²SCAN response to a field in VASP, 4 runs (97 to 104 atoms): 1,294 to 3,896 s each on 16 vCPUs (AMD EPYC, Intel Xeon).", "r²SCAN+rVV10 force constants in VASP, 4 runs (97 to 104 atoms): 753 to 1,498 s each on 16 vCPUs (AMD EPYC, Intel Xeon).", "r²SCAN+rVV10 elastic constants in VASP, 6 runs (97 to 104 atoms): 1,706 to 5,456 s each on 16 vCPUs (AMD EPYC, Intel Xeon).", "HSE06 levels in VASP, 4 runs (97 to 104 atoms): 238 to 662 s each on 16 vCPUs (AMD EPYC, Intel Xeon).", "r²SCAN optical spectrum in VASP, 4 runs (97 to 104 atoms): 665 to 2,178 s each on 16 vCPUs (AMD EPYC, Intel Xeon).", "r²SCAN response to a field in VASP (again, by damped steps, as the Born charges had missed their sum rule), 3 runs (97 to 104 atoms): 3,001 to 5,416 s each on 16 vCPUs (AMD EPYC, Intel Xeon)."]}